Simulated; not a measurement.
{"formula": "K3WS4", "space_group": "Pnma", "property": "electric field gradients and quadrupole couplings", "method": {"name": "r²SCAN+rVV10", "program": "dft", "known_error": "In our tests on 74 crystals, none a known magnet or with a U, 83 quadrupole couplings lay typically 10% from the measured ones, but small ones can be far off, and in four salts with nearly degenerate d orbitals Fe's Mössbauer splittings were mostly 1.6 to 3 times too large."}, "notes": ["The gradients are for atoms at rest. Vzz is the tensor's principal value of largest size. A coupling is the size of eQVzz/h, for the isotope's tabulated quadrupole moment Q (Stone, IAEA, INDC(NDS)-0833, 2021). A site's number counts its element's sites in the structure's order.", "Spin–orbit coupling is left out, which can move the gradients at and beside W. In our tests it moved some heavy elements' by next to nothing, and Bi's in Bi₂Se₃ by over half.", "We haven't compared a gradient at W with measurement, so the known error doesn't cover it.", "The gradients are those of the magnetic state, whose order, uneven filling of the orbitals or slight distortion can give a site a gradient or an asymmetry that the structure's symmetry forbids. Where it makes a site's atoms differ, the largest is given. An NQR line leaves out the hyperfine field of that order, which would split it.", "The remaining notes are on the crystal's structure and ground state.", "The magnetic orders were compared without spin–orbit coupling, which is strong on W, and can change which is lowest.", "r²SCAN+rVV10 can choose the wrong magnetic order, or give one to a crystal that really has none."], "caution": "Some of these results are doubtful; see the notes after them.", "structure": {"cell": {"a": 9.159, "b": 10.481, "c": 9.324}, "sites": [["K", "4c", 0.1354, 0.25, 0.0789], ["K", "8d", 0.0521, 0.544, 0.2921], ["W", "4c", 0.2169, 0.25, 0.5144], ["S", "4c", 0.1978, 0.25, 0.7537], ["S", "4c", 0.4957, 0.25, 0.0902], ["S", "8d", 0.1687, 0.5696, 0.9544]], "relaxed_in": "r²SCAN+rVV10", "starting_structure": "a guess, made by putting other elements into another crystal's structure, and relaxing or resizing it with learned potentials"}, "values": {"sites": {"K1": {"Vzz_1e21_V_per_m2": -1.48, "asymmetry": 0.89, "Vzz_axis": "at 43° to its shortest bond (to S)", "isotope": "39K", "quadrupole_coupling_size_MHz": 2.16, "highest_NQR_line_MHz": 1.21}, "K2": {"Vzz_1e21_V_per_m2": 1.58, "asymmetry": 0.45, "Vzz_axis": "at 78° to its shortest bond (to S)", "isotope": "39K", "quadrupole_coupling_size_MHz": 2.31, "highest_NQR_line_MHz": 1.19}, "W": {"Vzz_1e21_V_per_m2": -15.3, "asymmetry": 0.18}, "S1": {"Vzz_1e21_V_per_m2": -3.34, "asymmetry": 0.73, "isotope": "33S", "quadrupole_coupling_size_MHz": 5.61, "highest_NQR_line_MHz": 3.05}, "S2": {"Vzz_1e21_V_per_m2": -3.02, "asymmetry": 0.35, "isotope": "33S", "quadrupole_coupling_size_MHz": 5.08, "highest_NQR_line_MHz": 2.59}, "S3": {"Vzz_1e21_V_per_m2": -2.41, "asymmetry": 0.19, "isotope": "33S", "quadrupole_coupling_size_MHz": 4.05, "highest_NQR_line_MHz": 2.04}}}, "ground_state": {"method": "r²SCAN+rVV10", "program": "dft", "energy_above_hull_meV_per_atom": 0, "magnetic_order": "antiferromagnetic"}, "notes_on_the_results": {"notes": ["Where the asymmetry is near 1, Vzz's sign and axis say little.", "The remaining notes are on the crystal's structure and ground state.", "Calculated moments can open a gap as narrow as this crystal's in one that is really a metal, as r²SCAN's do in TaSe₂, though a real gap may also be wider."]}, "run_times": {"this_property": ["r²SCAN+rVV10 single point with electric field gradients (32 atoms, 54 k-points, spin-polarised): 2.7 min on 16 vCPUs (Intel Xeon)."]}}